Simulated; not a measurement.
{"formula": "MnGaAlSe4", "space_group": "I-4", "property": "lattice thermal conductivity", "of": {"temperature_K": 600}, "method": {"name": "the phonons' Boltzmann equation with three-phonon, four-phonon and isotope scattering but none by spins, and wave-like tunnelling between branches, on forces from r²SCAN+rVV10", "program": "The DFT code, phono3py 4.13 and FourPhonon 1.3, with our own scripts for the force constants", "known_error": "In our test of r²SCAN near 300 K on 44 crystals that are bonded in three dimensions, it lay typically 13% above single crystals' measured values and 50% above polycrystals', and one in ten was off by a factor of 2. None of those was a metal or a magnet, or held hydrogen."}, "notes": ["Ga and Al are ordered here on sites with like surroundings, over which a real sample may mix them at random. The conductivity is the ordered model's. Scattering by disorder is left out, so the disordered alloy's may be several times lower, above all where it mixes unlike masses.", "The conductivity is a mean over directions, for the perfect lattice as it is at 0 K, whether or not that survives to this temperature.", "The force constants were fitted to the forces in 100 randomly displaced supercells, with Born charges found by perturbation theory with PBEsol+U, on the crystal as relaxed in that, with a U of 3.9 eV on Mn.", "The strongest bonds set the cubic forces' share, which says little of a loosely held atom.", "The carriers' medians are weighted by the heat that each mode carries, and that of the free path needn't be the product of the other two. These medians follow whichever modes still carry the heat, so more scattering can raise them.", "Branches are counted from the lowest at each wavevector.", "The phonons' mesh has 1,694 wavevectors, and a listed mode's share of the heat is that of all its equivalent wavevectors together. The modes nearest Γ also stand for the longer waves that the mesh misses, so their shares, and those of the lowest frequencies, depend on the mesh. The four-phonon rates are sampled at random, so the lifetime and share of a mode that is scattered mostly that way can be far off.", "Tunnelling between branches is in the conductivity, and is left out of the shares of the heat and of the medians.", "The heat capacity and the diffusivity too are the vibrations' alone.", "Wavevectors q are in the reciprocal axes of the conventional cell.", "The remaining notes are on the crystal's structure and ground state.", "Without a U, the gap in r²SCAN+rVV10 of a compound with moments on an open d shell can be several times too narrow.", "r²SCAN+rVV10 can choose the wrong magnetic order, or give one to a crystal that really has none."], "values": {"conductivity_W_per_m_K": 3.1, "conductivity_by_axis_W_per_m_K": {"a": 2.8, "b": 2.8, "c": 3.6}, "isotopically_pure_conductivity_W_per_m_K": 3.1, "conductivity_in_100_nm_grains_W_per_m_K": 2.1, "conductivity_by_axis_within_one_100_nm_grain_W_per_m_K": {"a": 1.9, "b": 1.9, "c": 2.5}, "frequency_below_which_heat_is_carried_in_100_nm_grains_cm-1": {"50%": 46, "90%": 94}, "percent_of_heat_by_the_lowest_three_branches_in_100_nm_grains": 79, "lattice_thermal_diffusivity_mm2_per_s": 1.9, "isochoric_heat_capacity_MJ_per_m3_K": 1.65, "heat_carriers": {"median_free_path_nm": 40, "median_speed_km_per_s": 2.2, "median_lifetime_ps": 17, "percent_of_heat_capacity_that_carries_half_the_heat": 1.1}, "frequency_below_which_heat_is_carried_cm-1": {"50%": 38, "90%": 84}, "percent_of_heat_by_frequency_cm-1": {"0 to 20": 21, "20 to 30": 17, "30 to 40": 15, "40 to 50": 18, "50 to 60": 11, "60 to 70": 4, "70 to 80": 3, "80 to 90": 3, "90 to 100": 3, "over 100": 5}, "percent_of_heat_by_branch": {"1": 34, "2": 28, "3": 24, "4": 2, "5": 2, "6": 2, "7 to 21": 8}, "modes_that_carry_the_most_heat": [{"branch": 3, "at": "q = (1/11, 0, 1/7)", "equivalent_wavevectors": 8, "frequency_cm-1": 29, "speed_km_per_s": 4.0, "lifetime_ps": 30, "percent_of_heat": 2.9}, {"branch": 1, "at": "q = (1/11, 0, 0)", "equivalent_wavevectors": 4, "frequency_cm-1": 12, "speed_km_per_s": 2.3, "lifetime_ps": 140, "percent_of_heat": 2.8}, {"branch": 3, "at": "q = (1/11, 0, 0)", "equivalent_wavevectors": 4, "frequency_cm-1": 19, "speed_km_per_s": 3.5, "lifetime_ps": 56, "percent_of_heat": 2.7}, {"branch": 2, "at": "q = (1/11, 0, 1/7)", "equivalent_wavevectors": 8, "frequency_cm-1": 18, "speed_km_per_s": 2.6, "lifetime_ps": 52, "percent_of_heat": 2.1}, {"branch": 2, "at": "q = (1/11, 0, 0)", "equivalent_wavevectors": 4, "frequency_cm-1": 14, "speed_km_per_s": 2.6, "lifetime_ps": 83, "percent_of_heat": 2.1}, {"branch": 1, "at": "q = (1/11, 0, 1/7)", "equivalent_wavevectors": 8, "frequency_cm-1": 12, "speed_km_per_s": 1.8, "lifetime_ps": 110, "percent_of_heat": 2.1}, {"branch": 3, "at": "q = (0, 0, 1/7)", "equivalent_wavevectors": 2, "frequency_cm-1": 16, "speed_km_per_s": 3.6, "lifetime_ps": 96, "percent_of_heat": 1.9}, {"branch": 1, "at": "q = (1/11, 1/11, 1/7)", "equivalent_wavevectors": 8, "frequency_cm-1": 17, "speed_km_per_s": 2.2, "lifetime_ps": 66, "percent_of_heat": 1.8}], "heat_capacity_weighted_anharmonic_linewidth_percent_of_frequency": 2.3, "cubic_forces_at_classical_thermal_displacements_percent_of_harmonic": 25, "four_phonon_percent_of_heat_carrying_phonons_scattering": 15, "tunnelling_percent_of_conductivity": 3}, "structure": {"cell": {"a": 5.668, "c": 10.735}, "sites": [["Mn", "2a", 0, 0, 0], ["Ga", "2b", 0, 0, 0.5], ["Al", "2c", 0, 0.5, 0.25], ["Se", "8g", 0.2343, 0.2471, 0.6352]], "relaxed_in": "r²SCAN+rVV10", "starting_structure": "a calculated one from the Open Quantum Materials Database"}, "ground_state": {"method": "r²SCAN+rVV10", "program": "dft", "energy_above_hull_meV_per_atom": 0, "magnetic_order": "antiferromagnetic"}, "notes_on_the_results": {"notes": ["The forces are those of the antiferromagnetic state that was calculated, at 0 K. Its spins then have less symmetry than the crystal, so the fit averages the force constants over their domains, and misses the harmonic forces by 0.8%. Heat that the spins carry is left out, and so is their scattering of phonons. That scattering would lower the lattice's part, above all where the spins are disordered. In our test at 300 K, MnF₂, MnO and MnTe, and NiO and Fe₂O₃ with a U, came out at 0.7 to 1.4 times their measured conductivities, but Cr₂O₃ at 3.4 times.", "The conductivity would be 19% higher without four-phonon scattering, and 1% lower in the relaxation-time approximation.", "Our own correction for the longest sound waves, which phono3py's mesh samples poorly, gives 10% of the conductivity.", "The grains' walls are taken to scatter every phonon. The conductivity in grains includes 0.11 W/(m K) of tunnelling, which was calculated again with the walls' scattering added to the modes' widths. The values by axis within one grain include tunnelling.", "Tunnelling isn't calculated again for the mean values without four-phonon scattering and with one isotope of each element, but is held at 0.11 W/(m K).", "By the fitted force constants, the lowest optical mode at Γ is 78 cm⁻¹, with 74% of its kinetic energy on Se and 18% on Mn; and the lowest mode of the waves that double the cell, at q = (1/2, 0, 1/2), is 46 cm⁻¹, with 64% of its kinetic energy on Se, 16% on Ga and 14% on Mn. A mode can be low because its atoms are heavy, so these shares needn't show which atom is held most loosely.", "A separate calculation of its harmonic spectrum, by frozen waves, found no imaginary mode at its own wavevectors."]}, "run_times": {"this_property": ["Drawing of randomly displaced supercells: 2 s on 4 vCPUs (AMD EPYC).", "r²SCAN+rVV10 single point, 104 runs (spin-polarised): from 20 s (42 atoms, 6 k-points) to 84 s (70 atoms, 2×2×2 k-mesh) on 16 vCPUs, summing to 69 min.", "PBEsol+U single point (14 atoms, 32 k-points, spin-polarised): 20 s on 4 vCPUs (AMD EPYC).", "PBEsol+U single point (14 atoms, 126 k-points, spin-polarised): 21 s on 16 vCPUs (Intel Xeon).", "PBEsol+U relaxation (14 atoms, 32 k-points, spin-polarised, 5 steps): 17 s on 16 vCPUs (AMD EPYC).", "PBEsol+U single point with band energies, 3 runs (14 atoms, 126 k-points, spin-polarised): from 23 s (bands at 15 k-points) to 48 s (bands at 115 k-points) on 16 vCPUs (AMD EPYC), summing to 1.7 min.", "PBEsol+U DFPT permittivity and Born charges with their ground state (14 atoms, 60 k-points, further k-points of its own for the field's response, spin-polarised): 80 s on 16 vCPUs (AMD EPYC).", "phono3py and FourPhonon, phonon Boltzmann transport with three-phonon scattering and randomly sampled four-phonon processes, after a fit of force constants to given forces (7 atoms, 1,694 three-phonon q-points): 5.8 min on 16 vCPUs (AMD EPYC).", "Together these used 21 vCPU-hours."]}}